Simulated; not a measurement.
{"formula": "Ta3AsP6O24", "space_group": "R3", "property": "relaxed structure and formation energy", "method": {"name": "r²SCAN", "program": "dft", "known_error": "On oxides and halides in our tests, it missed measured formation enthalpies by 0.07 eV per atom and volumes by 1% on average. Its competing phases and elements may have used any of our builds. Put on one zero, their energies agreed within 0.13 meV per atom in nine of ten, but about one magnetic run in fifty ended in another state."}, "notes": ["The values with spin–orbit coupling rest on a further run, with no atom moved. All the others leave it out.", "The hull is built from a list of measured and predicted phases of these elements, in the same method. Most of those were relaxed by a learned potential and then loosely by DFT, which in a few left the potential's cell as it was.", "In our tests the cohesive energies of 22 transition metals missed by 0.4 eV per atom on average, and a compound carries its elements' errors in proportion.", "A label such as Ta1 counts that element's sites, in the structure's order.", "Our list of phases has no other structure of this formula, so none was compared.", "In a wide-gap oxide of Ti, V, Nb, Ta, Mo or W, the gap in r²SCAN is typically 0 to 15% below the measured edge of absorption, by our tests."], "values": {"formation_energy_eV_per_atom": -2.518, "energy_above_hull_meV_per_atom": 0, "cohesive_energy_eV_per_atom": 5.91, "band_gap_eV": 3.06, "gap_is_direct": true, "least_direct_gap_eV": 3.06, "density_g_per_cm3": 4.08, "volume_Å3_per_atom": 14.21, "magnetic_order": "none", "formation_energy_with_spin_orbit_eV_per_atom": -2.516, "band_gap_with_spin_orbit_eV": 2.99, "least_direct_gap_with_spin_orbit_eV": 2.99, "dimensions_of_bonding": 3, "is_polar": true, "nearest_neighbours_Å": {"P–O": 1.49, "Ta–O": 1.94, "As–O": 2.04}, "neighbours": {"Ta1, Ta2 and Ta3": "6 O at 1.94 to 2.00 Å [TaO₆ octahedron, angles 87 to 94°]", "As": "6 O (3 at 2.04 and 3 at 2.18 Å) [AsO₆ octahedron]", "P1 and P2": "4 O at 1.49 to 1.55 Å", "O1, O2, O3, O5, O6 and O8": "1 P at 1.54 to 1.55 Å and 1 Ta at 1.94 to 2.00 Å (P–O–Ta 146 to 159°)", "O4 and O7": "1 P at 1.49 to 1.51 Å and 1 As at 2.04 to 2.18 Å (P–O–As 142 to 144°)"}, "lowest_mixture_of_other_formulas": [{"formula": "TaO(PO4)", "space_group": "Pnma", "share_of_atoms": 0.618, "formation_energy_eV_per_atom": -2.812, "structure_is_from": "the Materials Project"}, {"formula": "P2O5", "space_group": "Pnma", "share_of_atoms": 0.206, "formation_energy_eV_per_atom": -2.118, "structure_is_from": "the Materials Project"}, {"formula": "AsPO4", "space_group": "Pnma", "share_of_atoms": 0.176, "formation_energy_eV_per_atom": -1.872, "structure_is_from": "the Materials Project"}], "energy_above_that_mixture_meV_per_atom": -15}, "structure": {"cell": {"a": 8.644, "c": 22.398}, "sites": [["Ta", "3a", 0, 0, 0], ["Ta", "3a", 0, 0, 0.215], ["Ta", "3a", 0, 0, 0.4963], ["As", "3a", 0, 0, 0.7104], ["P", "9b", 0.008, 0.2812, 0.1056], ["P", "9b", 0.0532, 0.668, 0.2733], ["O", "9b", 0.0184, 0.1892, 0.1631], ["O", "9b", 0.0213, 0.8257, 0.5492], ["O", "9b", 0.0661, 0.2069, 0.0525], ["O", "9b", 0.0772, 0.2365, 0.7647], ["O", "9b", 0.1468, 0.6751, 0.9289], ["O", "9b", 0.1563, 0.4787, 0.1129], ["O", "9b", 0.1839, 0.735, 0.3245], ["O", "9b", 0.1796, 0.7286, 0.6195]], "relaxed_in": "r²SCAN", "before_relaxation": {"source": "a guess, made by putting other elements into another crystal's structure, and relaxing or resizing it with learned potentials", "space_group": "R3", "cell": {"a": 8.701, "c": 22.375}, "sites": [["Ta", "3a", 0, 0, 0], ["Ta", "3a", 0, 0, 0.2148], ["Ta", "3a", 0, 0, 0.4988], ["As", "3a", 0, 0, 0.715], ["P", "9b", 0.0078, 0.285, 0.1069], ["P", "9b", 0.0499, 0.6677, 0.2744], ["O", "9b", 0.0131, 0.1859, 0.163], ["O", "9b", 0.0229, 0.8272, 0.5514], ["O", "9b", 0.0506, 0.2035, 0.0524], ["O", "9b", 0.0561, 0.2225, 0.7697], ["O", "9b", 0.147, 0.6731, 0.9281], ["O", "9b", 0.1647, 0.4764, 0.1144], ["O", "9b", 0.1702, 0.7292, 0.3278], ["O", "9b", 0.1772, 0.7195, 0.6186]]}}, "notes_on_the_results": {"notes": ["DFT reaches this structure both by itself and after a learned potential has taken the relaxation's first steps. No distortion of lower symmetry was looked for, except any that an order of spins or orbitals brings, so the crystal may be unstable against one.", "Through its 6 O, each Ta shares corners with 6 P. Through its 6 O, As shares corners with 6 P. Through its 4 O, each P shares corners with 3 Ta and 1 As.", "The formation energy is relative to bcc Ta, black As (not its usual form), black P (measured enthalpies usually start from red P or else from white P, which lies higher) and O₂ molecules.", "The relaxed crystal is itself among the listed phases, one built by analogy with a form of Ta₃SbP₆O₂₄.", "No moments survive from a start with parallel spins.", "The band gap is direct, at the zone-boundary point k = (0, 0, 1.5). Here k is in the reciprocal axes of the conventional cell."]}, "run_times": {"relaxation_and_ground_state": ["The learned potential PET-MAD, first guess at the structure, which DFT may not use (34 atoms): 21 s on 4 vCPUs (AMD EPYC).", "r²SCAN single point, 3 runs (34 atoms): from 14 s (25 k-points, spin-polarised) to 22 s (98 k-points) on 16 vCPUs (AMD EPYC), summing to 54 s.", "r²SCAN single point (34 atoms, 16 k-points): 16 s on 4 vCPUs (AMD EPYC).", "r²SCAN relaxation, 2 runs (34 atoms): 17 s (16 k-points, 9 steps) and 18 s (25 k-points, 8 steps) on 16 vCPUs (AMD EPYC).", "r²SCAN single point with band energies, 3 runs (34 atoms, 25 k-points): from 11 s (bands at 12 k-points) to 27 s (bands at 43 k-points) on 16 vCPUs (AMD EPYC), summing to 52 s.", "r²SCAN+SOC single point with band energies (34 atoms, 16 k-points, bands at 10 k-points): 28 s on 16 vCPUs (AMD EPYC).", "Together these used 48 vCPU-minutes."]}}